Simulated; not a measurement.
{"material": "amorphous SiO₂/largely crystalline HfO₂ with an oxide layer of 50% Ga and 50% Y", "family": "dipole layers between amorphous silica and largely crystalline hafnia", "design": {"dopant": "Ga", "codopant": "Y", "share": 50}, "added_cations_1e14_per_cm2": {"Ga": 3.63, "Y": 3.63}, "method": "Learned potentials made this structure. NEP89 quenched the two films, and PET-MAD relaxed them, and then, with every mass set to 25 u, melted the middle of the stack at 5000 K, held it at 3200 K for 4.5 ps, cooled it to 1400 K in 9 ps and then to 100 K, and relaxed it. r²SCAN at 500 eV (PAW, Γ point, dipole correction) then relaxed it for up to 12 steps, towards 0.12 eV/Å. Atoms tagged 0 stayed where the potentials put them, and those tagged 2 moved as one body. The undoped stacks' and crystalline oxides' values were calculated beforehand in the DFT code, with the same PAW files. A threshold shift is the vacuum step of a blank, which is the same stack with a layer of HfO₂, less this stack's.", "check_against_measurements": "This method missed its check: for six elements, differences between mean shifts were 0.32 V off, where 0.25 was allowed and predicting no change gives 0.44. That supports a large change's direction, and not its size. The other quantities are unchecked. No measured shift was compared for Ga. Measured with Y alone, in other stacks: −0.14 V for 0.1 nm of its oxide, and −0.22 V for 0.7 nm (Zheng et al., IEEE Transactions on Electron Devices, 2022).", "limits": "There is no silicon channel, gate metal or fixed charge, and the layer was put at the interface by hand. The potentials have no explicit long-range electrostatics. PET-MAD's energies favour large dipoles more than r²SCAN's do, so it probably exaggerates differences between layers. The slab's free faces can set its gap. The melt's height is fixed by an assumed volume for each oxide, which the added thickness mostly repeats.", "note": "This is one small glass. Its step scatters from glass to glass by 0.6 to 1.2 V, depending on the layer, so only the mean of many is a prediction. A state's shares are as the DFT code divides it among the atoms, and another division would give other shares.", "zero_of_the_shifts": "The blank only adds HfO₂ to HfO₂, which should shift nothing, yet its vacuum step lies 0.26 ± 0.05 V from that of the stack with no layer, for an unknown cause. So the zero of these shifts is unsure by about that much, and those from the blank were mostly more negative than the measured ones. This layer's mean shift is negative from the blank and positive from the stack with no layer, so the calculation doesn't show which way it moves a threshold.", "threshold_shift_of_all_cells_V": {"mean": -0.249, "standard_error": 0.071, "cells": 126, "mean_from_the_stack_with_no_layer": 0.009}, "r2SCAN": {"vacuum_step_hafnia_less_silica_eV": -0.778, "slab_gap_eV": 4.3, "highest_filled_state_shares": {"O": 0.94, "Si": 0.0, "Hf": 0.01, "Y": 0.02, "Ga": 0.02}, "lowest_empty_state_shares": {"O": 0.59, "Si": 0.07, "Hf": 0.1, "Y": 0.09, "Ga": 0.14}, "threshold_shift_V": -1.013, "largest_force_left_eV_per_angstrom": 0.098, "dopants": {"Ga": {"effective_coordination_number": 4.17, "oxygen_bond_angstrom": 1.88, "share_of_its_oxygens_on_Si": 0.41, "share_of_its_oxygens_on_Hf": 0.53}, "Y": {"effective_coordination_number": 5.36, "oxygen_bond_angstrom": 2.291, "share_of_its_oxygens_on_Si": 0.5, "share_of_its_oxygens_on_Hf": 0.45}}, "Si_O_Si_bridges": 41, "oxygens_on_one_Si": 14, "O_O_bonds": 0}, "structure_from_the_learned_potentials": {"cell_angstrom": [10.5, 10.5, 29.0], "elements": "O O Si O Si O Si O O O O Si O Si O O Si O O O O O O Si O O O O Si O O O Si Si Si O O Si O O Si O Si O O Si Si O O Si O Si Si O Si Si O O O O O O O O O O O Si O O Si Si Hf O O Hf O Hf Hf O O O O O O Hf O Hf O O O O O Hf Hf O Hf Hf O O Hf Hf O O Hf Hf Hf O O Hf O Hf O O O O O O Hf Hf O O O Hf O Hf O O O O O O O O O O O O Hf O O O Hf Hf O O Y O Y Y O Y O Ga O Ga O O O Ga O Ga O O", "tags": "11100011000100101010111111001111011110100100110001010000101110011011010122222211221222221121222212211121121121211122221212121121112111112112112111111111111111111111", "positions_angstrom": [[7.134, 2.75, 10.389], [3.438, 6.195, 9.739], [9.288, 5.621, 13.246], [10.055, 2.446, 9.092], [4.059, 4.326, 6.142], [10.076, 6.903, 7.934], [3.804, 7.101, 13.035], [8.151, 1.899, 12.687], [9.13, 8.247, 6.056], [6.52, 6.773, 7.897], [8.006, 0.011, 5.988], [2.936, 7.758, 10.189], [5.602, 4.932, 6.076], [1.937, 6.441, 5.834], [1.343, 7.577, 9.856], [5.473, 0.71, 6.725], [5.963, 6.56, 11.247], [7.048, 4.171, 8.129], [6.901, 7.479, 12.237], [9.766, 10.467, 7.84], [8.766, 0.604, 10.366], [5.588, 7.693, 10.083], [3.276, 9.32, 9.613], [3.041, 0.482, 9.503], [4.79, 3.906, 9.719], [9.441, 6.799, 12.058], [3.003, 5.303, 5.296], [2.064, 6.485, 7.46], [7.681, 1.439, 11.23], [4.238, 5.243, 16.168], [2.047, 3.732, 9.659], [4.538, 8.31, 13.852], [3.913, 1.186, 6.569], [8.382, 7.948, 11.614], [6.419, 3.996, 9.656], [6.37, 0.477, 11.55], [2.929, 6.208, 14.027], [9.46, 9.825, 6.35], [6.74, 5.358, 10.522], [7.665, 1.368, 8.182], [1.809, 9.397, 6.092], [8.111, 8.009, 9.985], [6.841, 5.403, 7.074], [6.835, 9.361, 8.101], [8.636, 9.21, 12.586], [0.937, 2.54, 10.059], [6.793, 7.977, 8.956], [0.389, 10.054, 5.567], [3.007, 0.001, 5.859], [4.949, 1.277, 11.937], [3.948, 2.685, 5.85], [3.385, 4.606, 9.22], [1.074, 7.456, 8.295], [0.328, 6.162, 5.53], [9.141, 1.09, 8.857], [9.542, 6.713, 6.408], [2.321, 3.209, 13.442], [3.537, 4.511, 7.623], [4.058, 1.169, 10.589], [5.314, 2.755, 12.547], [0.151, 4.785, 13.116], [3.166, 1.264, 8.014], [1.465, 8.93, 7.655], [0.472, 2.747, 11.582], [3.119, 7.828, 11.769], [2.218, 7.992, 5.33], [1.614, 9.255, 13.494], [2.983, 1.316, 16.462], [8.254, 5.712, 6.294], [1.573, 1.028, 9.933], [6.946, 0.243, 7.231], [0.753, 3.266, 13.127], [9.784, 8.81, 23.266], [2.781, 2.313, 21.697], [8.03, 4.717, 23.693], [8.033, 0.903, 22.178], [9.779, 2.315, 21.694], [4.532, 0.903, 22.181], [4.624, 5.073, 18.094], [8.069, 1.383, 20.053], [2.781, 7.561, 21.681], [1.032, 9.955, 23.698], [6.549, 9.08, 18.115], [8.036, 9.959, 23.699], [9.783, 5.033, 21.878], [6.283, 8.812, 23.27], [6.281, 10.288, 21.889], [1.034, 6.148, 22.161], [2.624, 6.161, 18.15], [7.996, 6.841, 20.035], [4.529, 9.958, 23.704], [1.023, 6.283, 20.07], [9.788, 7.561, 21.678], [2.783, 3.566, 23.279], [6.282, 3.569, 23.274], [8.03, 2.273, 23.65], [2.688, 2.059, 19.567], [9.781, 3.567, 23.276], [9.784, 10.287, 21.882], [6.323, 6.395, 17.848], [4.645, 9.655, 17.374], [0.957, 4.701, 18.185], [4.534, 2.271, 23.654], [6.328, 1.132, 17.771], [6.167, 7.581, 19.448], [1.033, 0.902, 22.176], [9.948, 1.923, 19.4], [1.067, 0.861, 20.041], [1.032, 7.512, 23.637], [9.876, 7.364, 19.489], [1.033, 4.711, 23.694], [10.057, 1.805, 16.073], [9.114, 8.418, 17.822], [4.338, 8.84, 19.337], [6.282, 5.034, 21.873], [8.035, 7.519, 23.632], [6.278, 2.314, 21.694], [2.784, 5.031, 21.88], [2.743, 7.624, 19.518], [8.033, 6.152, 22.159], [6.03, 3.819, 18.744], [4.534, 4.715, 23.695], [9.811, 5.91, 18.108], [2.782, 8.81, 23.269], [0.945, 7.889, 16.108], [7.918, 10.088, 16.918], [1.028, 2.268, 23.651], [3.21, 3.65, 18.525], [10.174, 10.217, 15.76], [7.88, 8.655, 15.443], [6.284, 7.564, 21.68], [6.304, 3.32, 14.98], [3.173, 10.374, 15.726], [4.548, 6.306, 19.936], [8.055, 1.342, 15.839], [0.969, 3.32, 19.675], [4.536, 7.518, 23.632], [5.907, 10.335, 15.715], [6.259, 2.093, 19.515], [2.782, 10.286, 21.885], [3.78, 8.039, 16.831], [4.529, 1.314, 20.134], [4.533, 6.15, 22.159], [2.506, 6.564, 16.04], [7.912, 4.811, 13.067], [1.402, 4.921, 16.29], [10.276, 8.627, 14.21], [10.406, 2.471, 14.266], [4.07, 3.923, 14.362], [6.548, 9.432, 13.747], [1.528, 1.903, 16.587], [8.274, 6.707, 16.606], [1.069, 8.645, 18.899], [6.128, 1.782, 15.995], [4.169, 2.278, 15.921], [0.302, 9.246, 17.269], [3.354, 0.752, 17.979], [4.473, 0.336, 13.164], [4.847, 6.038, 12.311], [3.204, 9.794, 13.979], [9.275, 6.459, 14.646], [7.115, 3.22, 13.359], [9.665, 0.467, 17.991], [9.889, 3.118, 17.698]]}, "structure_after_r2SCAN": {"cell_angstrom": [10.5, 10.5, 29.0], "elements": "O O Si O Si O Si O O O O Si O Si O O Si O O O O O O Si O O O O Si O O O Si Si Si O O Si O O Si O Si O O Si Si O O Si O Si Si O Si Si O O O O O O O O O O O Si O O Si Si Hf O O Hf O Hf Hf O O O O O O Hf O Hf O O O O O Hf Hf O Hf Hf O O Hf Hf O O Hf Hf Hf O O Hf O Hf O O O O O O Hf Hf O O O Hf O Hf O O O O O O O O O O O O Hf O O O Hf Hf O O Y O Y Y O Y O Ga O Ga O O O Ga O Ga O O", "tags": "11100011000100101010111111001111011110100100110001010000101110011011010122222211221222221121222212211121121121211122221212121121112111112112112111111111111111111111", "positions_angstrom": [[7.184, 2.769, 10.381], [3.461, 6.191, 9.718], [9.398, 5.678, 13.115], [10.055, 2.446, 9.092], [4.059, 4.326, 6.142], [10.076, 6.903, 7.934], [3.815, 7.132, 12.98], [8.12, 1.836, 12.693], [9.13, 8.247, 6.056], [6.52, 6.773, 7.897], [8.006, 0.011, 5.988], [2.972, 7.768, 10.135], [5.602, 4.932, 6.076], [1.937, 6.441, 5.834], [1.37, 7.579, 9.85], [5.473, 0.71, 6.725], [5.986, 6.562, 11.233], [7.048, 4.171, 8.129], [6.943, 7.475, 12.2], [9.766, 10.467, 7.84], [8.784, 0.598, 10.358], [5.595, 7.699, 10.078], [3.304, 9.323, 9.544], [3.035, 0.476, 9.482], [4.805, 3.898, 9.712], [9.497, 6.882, 11.952], [3.003, 5.303, 5.296], [2.064, 6.485, 7.46], [7.692, 1.434, 11.208], [4.3, 5.412, 15.947], [2.064, 3.719, 9.64], [4.51, 8.32, 13.853], [3.913, 1.186, 6.569], [8.396, 7.989, 11.547], [6.434, 3.996, 9.654], [6.365, 0.483, 11.446], [2.86, 6.248, 13.884], [9.46, 9.825, 6.35], [6.751, 5.364, 10.5], [7.665, 1.368, 8.182], [1.809, 9.397, 6.092], [8.124, 8.02, 9.929], [6.841, 5.403, 7.074], [6.835, 9.361, 8.101], [8.61, 9.282, 12.468], [0.948, 2.531, 10.028], [6.793, 7.977, 8.956], [0.389, 10.054, 5.567], [3.007, 0.001, 5.859], [4.963, 1.303, 11.862], [3.948, 2.685, 5.85], [3.4, 4.599, 9.22], [1.074, 7.456, 8.295], [0.328, 6.162, 5.53], [9.141, 1.09, 8.857], [9.542, 6.713, 6.408], [2.366, 3.23, 13.318], [3.537, 4.511, 7.623], [4.052, 1.193, 10.535], [5.349, 2.769, 12.47], [0.294, 4.915, 12.913], [3.166, 1.264, 8.014], [1.465, 8.93, 7.655], [0.464, 2.751, 11.534], [3.22, 7.89, 11.698], [2.218, 7.992, 5.33], [1.593, 9.396, 13.26], [3.013, 1.363, 16.254], [8.254, 5.712, 6.294], [1.565, 1.009, 9.915], [6.946, 0.243, 7.231], [0.804, 3.37, 13.018], [9.871, 8.967, 23.02], [2.868, 2.47, 21.451], [8.117, 4.874, 23.446], [8.12, 1.06, 21.931], [9.866, 2.472, 21.448], [4.619, 1.06, 21.934], [4.72, 5.179, 17.873], [8.142, 1.504, 19.804], [2.868, 7.718, 21.434], [1.12, 10.112, 23.452], [6.643, 9.175, 17.92], [8.123, 10.116, 23.452], [9.87, 5.19, 21.632], [6.37, 8.969, 23.024], [6.368, 10.444, 21.642], [1.121, 6.305, 21.914], [2.663, 6.136, 17.953], [8.089, 6.958, 19.798], [4.616, 10.115, 23.457], [1.112, 6.446, 19.819], [9.875, 7.718, 21.432], [2.87, 3.723, 23.032], [6.369, 3.726, 23.028], [8.117, 2.43, 23.404], [2.78, 2.192, 19.348], [9.868, 3.724, 23.03], [9.871, 10.444, 21.636], [6.385, 6.526, 17.605], [4.724, 9.813, 17.328], [0.97, 4.828, 17.984], [4.621, 2.428, 23.408], [6.257, 1.186, 17.608], [6.259, 7.69, 19.244], [1.12, 1.059, 21.93], [10.028, 2.041, 19.195], [1.149, 0.996, 19.803], [1.119, 7.669, 23.39], [9.973, 7.512, 19.263], [1.12, 4.868, 23.448], [10.074, 1.915, 15.912], [9.187, 8.547, 17.599], [4.504, 9.028, 19.268], [6.37, 5.191, 21.626], [8.122, 7.676, 23.386], [6.365, 2.471, 21.447], [2.871, 5.188, 21.634], [2.875, 7.773, 19.15], [8.12, 6.309, 21.912], [6.182, 3.953, 18.469], [4.621, 4.872, 23.448], [9.861, 6.04, 17.902], [2.869, 8.966, 23.022], [1.02, 8.038, 15.888], [7.979, 10.164, 16.71], [1.115, 2.425, 23.405], [3.376, 3.695, 18.255], [10.154, 10.331, 15.539], [7.923, 8.732, 15.245], [6.371, 7.721, 21.434], [6.337, 3.443, 14.875], [3.197, 10.386, 15.591], [4.628, 6.429, 19.663], [8.059, 1.478, 15.725], [1.068, 3.453, 19.445], [4.623, 7.675, 23.386], [5.959, 10.397, 15.564], [6.341, 2.247, 19.295], [2.869, 10.443, 21.638], [3.642, 8.169, 17.075], [4.618, 1.468, 19.9], [4.62, 6.307, 21.913], [2.518, 6.649, 15.904], [8.059, 4.808, 12.931], [1.397, 5.05, 16.068], [10.289, 8.712, 14.026], [10.368, 2.682, 14.146], [4.108, 4.019, 14.196], [6.535, 9.48, 13.626], [1.562, 1.964, 16.346], [8.313, 6.798, 16.426], [1.142, 8.782, 18.654], [6.145, 1.866, 15.838], [4.196, 2.312, 15.688], [0.372, 9.399, 17.046], [3.382, 0.855, 17.79], [4.503, 0.329, 13.061], [4.879, 6.047, 12.311], [3.18, 9.835, 13.841], [9.362, 6.511, 14.506], [7.202, 3.269, 13.299], [9.757, 0.58, 17.782], [9.927, 3.235, 17.507]]}, "run_times": ["melt and quench of 2 cells with the learned potential PET-MAD, 64 runs (164 atoms): 1,965 to 5,488 s each on 4 vCPUs (AMD EPYC, Intel Xeon).", "r²SCAN relaxation, 127 runs (164 atoms): 103 to 983 s each on 16 vCPUs (AMD EPYC, Intel Xeon).", "HSE06 single point, 4 runs (164 atoms): 441 to 606 s each on 16 vCPUs (AMD EPYC)."]}